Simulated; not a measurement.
{"formula": "Rh2MnGe", "space_group": "I4/mmm", "property": "relaxed structure and ground state", "method": {"name": "vdW-DF2", "program": "VASP 6.6.1", "in_general": "The crystal is relaxed with density functional theory in VASP, a plane-wave PAW code, using vdW-DF2, a nonlocal van der Waals functional, with spin. DFT starts from a learned potential's guess (PET-MAD or PET-OMat) where that lies near the starting structure, and from the starting structure too where the guess goes far. A few collinear magnetic orders are tried wherever a moment survives, and the relaxation keeps the starting symmetry unless such an order lowers it. All this is at 0 K, for perfectly ordered crystals, without zero-point energy, spin–orbit coupling or a Hubbard U. VASP gives the energies, forces and stresses, and our own optimiser moves the atoms and the cell, with the stress corrected for the finite cutoff.", "caveats": ["This functional's exchange is a GGA's, which makes a magnetic insulator's gap far too narrow, or closes it. In our test rev-vdW-DF2 gave NiCl₂ 1.0 eV, where HSE06 gave 4.2."]}, "notes": ["This functional's exchange is a GGA's, which makes a magnetic insulator's gap far too narrow, or closes it. In our test rev-vdW-DF2 gave NiCl₂ 1.0 eV, where HSE06 gave 4.2."], "values": {"volume_Å3_per_atom": 15.18, "density_g_per_cm3": 9.12, "formation_energy_eV_per_atom": -0.285, "band_gap_eV": 0.0, "magnetic_order": "antiferromagnetic", "net_spin_moment_μB_per_formula_unit": 0.0, "largest_atomic_spin_moment_μB": 3.63}, "structure": {"cell": {"a": 4.175, "c": 6.965}, "sites": [["Rh", "4d", 0, 0.5, 0.25], ["Mn", "2a", 0, 0, 0], ["Ge", "2b", 0, 0, 0.5]], "relaxed_in": "vdW-DF2", "starting_structure": "a calculated one from the Materials Project", "before_relaxation": {"space_group": "Fm-3m", "cell": {"a": 6.041}, "sites": [["Rh", "8c", 0.25, 0.25, 0.25], ["Mn", "4a", 0, 0, 0], ["Ge", "4b", 0.5, 0.5, 0.5]]}}, "notes_on_the_results": {"notes": ["Relaxed Rh₂MnGe: space group I4/mmm, 4 atoms in the primitive cell, 15.18 Å³ per atom, 9.12 g/cm³", "The crystal began in space group Fm-3m with 4 atoms in the primitive cell, and lost some of that symmetry.", "Neighbours: Rh has 4 Mn at 2.72 Å, 4 Ge at 2.72 Å and 4 Rh at 2.95 Å [cuboctahedron]. Mn has 8 Rh at 2.72 Å and 4 Ge at 2.95 Å [cuboctahedron]. Ge has 8 Rh at 2.72 Å and 4 Mn at 2.95 Å [cuboctahedron].", "Formation energy: −0.285 eV per atom, from fcc Rh (space group Fm-3m), antiferromagnetic γ-Mn (space group I4/mmm, not its usual form) and Ge (space group Fd-3m).", "Magnetism: antiferromagnetic, with no net moment. Spins are parallel out to 4.18 Å, and opposed in all of the Mn–Mn pairs at 4.57 Å and in none at 5.90 Å. The spins form alternating (001) layers, 3.5 Å apart. In the usual cubic axes of the undistorted crystal, they are (100) layers. The moments within atomic spheres, whose radii are about 0.4 of each atom's shortest bond and so grow with it, are Mn ±3.63, Ge ±0.05 μB.", "This is the lowest state found from six collinear starts. On the structure to which parallel spins first relaxed, rougher runs with fewer k-points give the states these energies in meV per Mn, by the share of Mn–Mn pairs that are opposed: parallel, 0; 1/4 at 4.42 Å and half at 6.25 Å, +47; 2/3 at 4.42 Å and 1/3 at 6.25 Å, +65; this order (2/3 at 4.42 Å and none at 6.25 Å), +70. With each relaxed and with the full k-points, this state lies 29 meV per Mn below parallel spins. The list leaves out further states, from +80 up.", "This order ends lower than in the list, after a relaxation that strains the crystal by up to 10.8%.", "Parallel spins gain 6.2 meV per Mn by a distortion that changes the crystal's symmetry, to which an opposed order led, and the comparison allows for that.", "Band gap (vdW-DF2): none, so it is a metal. Its electrons could fill whole bands, but these overlap the next by at least 1.00 eV. The density of states at the Fermi level, averaged over about 0.1 eV, is 0.27 per eV per atom."]}, "run_times": {"this_calculation": ["VASP, vdW-DF2 single point, 10 runs (spin-polarised): from 22 s (4 atoms, 8×8×8 k-mesh, light settings) to 3.9 min (8 atoms, 384 k-points) on 16 vCPUs, summing to 15 min.", "VASP, vdW-DF2 single point, 2 runs (16 atoms, 128 k-points, spin-polarised, light settings): 2.8 to 4.0 min each on 32 vCPUs (AMD EPYC).", "The learned potential PET-OMat, finite-difference Hessian to precondition DFT's relaxation, 6 runs: from 8 s (4 atoms) to 9 s (8 atoms) on 4 vCPUs (Intel Xeon), summing to 50 s.", "VASP, vdW-DF2 relaxation, 6 runs (spin-polarised): from 2.7 min (4 atoms, 7×7×7 k-mesh, 3 steps) to 7.9 min (8 atoms, 384 k-points, 3 steps) on 16 vCPUs (AMD EPYC), summing to 33 min.", "VASP, vdW-DF2 single point with band energies (8 atoms, 384 k-points, bands at 108 k-points, spin-polarised): 7.4 min on 16 vCPUs (AMD EPYC).", "Together these used 18 vCPU-hours."]}}